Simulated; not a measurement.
{"formula": "Sc3Zn", "space_group": "P6_3/mmc", "property": "Bader charges", "method": {"name": "r²SCAN, with Bader's analysis of the density", "program": "our DFT code", "known_error": "In our tests on over 100 crystals, our DFT code's and VASP's mean charges of an element differed by 0.01 e in the median, and by about 0.3 e at most, in perchlorates, where our DFT code's match a calculation with all the electrons."}, "notes": ["A Bader charge is not an oxidation state: in a salt it's usually smaller, and in an alloy it also counts how the atoms share the space.", "Our own script averages the atoms' charges, and gives any maximum of the density on a bond between two like atoms of a non-metal or metalloid to those atoms.", "Electrons between the atoms, as in an electride, count as an atom's unless the density has a maximum there."], "caution": "The crystal's structure or ground state is in some doubt; see the notes after the results.", "values": {"mean_charges_e": {"Sc": 0.97, "Zn": -2.42}, "mean_basin_volumes_Å3": {"Sc": 15.8, "Zn": 33.8}, "electrons_outside_the_atoms_per_formula_unit": 0.5}, "structure": {"cell": {"a": 6.223, "c": 5.066}, "sites": [["Sc", "6h", 0.8283, 0.6566, 0.25], ["Zn", "2c", "1/3", "2/3", 0.25]], "relaxed_in": "r²SCAN", "starting_structure": "a calculated one from the Alexandria database"}, "ground_state": {"method": "r²SCAN", "program": "our DFT code", "energy_above_hull_meV_per_atom": 85, "magnetic_order": "antiferromagnetic", "kind_of_order_is_decided_in_this_method": false}, "notes_on_the_results": {"notes": ["The density has maxima away from the nuclei, whose 0.50 electrons per formula unit belong to no atom.", "The basins leave out 4% of the cell, where the density is under 0.001 electrons per bohr³ or belongs to no atom.", "The remaining notes are on the crystal's structure and ground state.", "Learned potentials relaxed some other structures of this formula and put them higher, and DFT didn't calculate them, so one may still be lower.", "The magnetic order is undecided, since the lowest states are too close to rank with confidence. DFT often gives a metal weak moments that the real one lacks, so this one's may not be real."]}, "run_times": {"this_property": ["Our DFT code, r²SCAN single point with Bader charges (16 atoms, 320 k-points, spin-polarised): 52 s on 16 vCPUs (Intel Xeon)."]}}